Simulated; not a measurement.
{"formula": "CaPtO3", "space_group": "Cmcm", "property": "the elastic constants, and the bulk, shear and Young's moduli", "method": {"name": "small strains, starting from the crystal as relaxed in BLYP", "program": "our DFT code", "run_in": "BLYP", "as_run": ["Our DFT code strained the relaxed crystal, in BLYP."], "in_general": "The cell is strained slightly along each independent direction, its atoms are relaxed, and the elastic constants are read from the stresses, in the ground state's own method and magnetic order. The moduli are Hill's means for a dense polycrystal at 0 K. They say how a perfect crystal gives at first, and nothing of when it yields or breaks. Our DFT code, VASP or ABINIT gives the forces and stresses, and our own scripts fit the constants to them. Outside our DFT code they also relax the atoms, and they correct VASP's stress for its cutoff."}, "notes": ["Our DFT code strained the relaxed crystal, in BLYP."], "values": {"bulk_modulus_in_GPa": 134, "shear_modulus_in_GPa": 63, "Young's_modulus_in_GPa": 163}, "structure": {"cell": {"a": 3.219, "b": 10.133, "c": 7.5}, "sites": [["Ca", "4c", 0, 0.2529, 0.25], ["Pt", "4a", 0, 0, 0], ["O", "4c", 0, 0.9155, 0.25], ["O", "8f", 0, 0.3723, 0.5467]], "relaxed_in": "BLYP", "starting_structure": "a measured one from the Crystallography Open Database"}, "notes_on_the_results": {"notes": ["Elastic constants in GPa (atoms relaxed under strains of about 1%, x along a and y in the plane of a and b): C₁₁ = 303, C₁₂ = 74.3, C₁₃ = 47.2, C₂₂ = 200, C₂₃ = 96.2, C₃₃ = 275, C₄₄ = 54.4, C₅₅ = 39.5, C₆₆ = 56.3.", "A polycrystal, by Hill's mean: bulk modulus 134 GPa, shear modulus 63.0 GPa, Young's modulus 163 GPa, Poisson's ratio 0.30."]}, "run_times": {"this_calculation": ["Our DFT code, BLYP relaxation in a fixed cell for the elastic constants, 7 runs (10 atoms, 162 k-points): from 6 s (1 step) to 12 s (4 steps) on 4 vCPUs (AMD EPYC), summing to 67 s."]}}